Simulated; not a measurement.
{"formula": "Cs2In6Ge3Te14", "space_group": "P-3m1", "property": "band gap", "method": {"name": "HSE06, without phonons or spin–orbit coupling, but for the values that name the coupling", "program": "dft", "known_error": "In our tests on 150 semiconductors to which it gave 1 to 4 eV, HSE06 missed the measured gap by 0.3 eV on average, and was up to about 1 eV too narrow in ionic ones."}, "notes": ["HSE06's band edges were sought on its k-mesh, at points where the ground state's bands lie at or near their edges, and where its own levels pointed to a narrower gap. So a place that symmetry doesn't fix is usually taken from those bands, and is only rough.", "The change that spin–orbit coupling makes to the gap is from HSE06 made self-consistent with it.", "Coordinates of k are in the reciprocal axes of the conventional cell."], "structure": {"cell": {"a": 8.583, "c": 14.754}, "sites": [["Cs", "2d", "1/3", "2/3", 0.3569], ["In", "6i", 0.1615, 0.8385, 0.806], ["Ge", "1a", 0, 0, 0], ["Ge", "2c", 0, 0, 0.4174], ["Te", "2d", "1/3", "2/3", 0.8854], ["Te", "6i", 0.1709, 0.8291, 0.6179], ["Te", "6i", 0.1747, 0.8253, 0.1123]], "relaxed_in": "r²SCAN+rVV10", "starting_structure": "a measured one from the Crystallography Open Database"}, "values": {"band_gap_eV": 1.14, "gap_type": "indirect", "valence_top_at": "K", "conduction_bottom_at": "near k = (0, 0, 0.17)", "least_direct_gap_eV": 1.42, "least_direct_gap_at": "near k = (0, 0, 0.13)", "band_gap_with_spin_orbit_eV": 1.13, "least_direct_gap_with_spin_orbit_eV": 1.26}, "ground_state": {"method": "r²SCAN+rVV10", "program": "dft", "energy_above_hull_meV_per_atom": 0, "band_gap_eV": 0.77, "band_gap_with_spin_orbit_eV": 0.76, "magnetic_order": "none"}, "run_times": {"this_property": ["HSE06 single point with band energies, 2 runs (25 atoms, 9 k-points): 28 s (bands at 2 k-points) and 65 s (bands at 6 k-points) on 32 vCPUs (AMD EPYC).", "HSE06+SOC single point with band energies (25 atoms, 9 k-points, bands at 2 k-points): 3.6 min on 32 vCPUs (AMD EPYC).", "Together these used 2.8 vCPU-hours."]}}